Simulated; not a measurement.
{"formula": "Ca4Au9Al13", "space_group": "P-6m2", "property": "Mössbauer parameters", "of": {"nucleus": "197Au"}, "method": {"name": "r²SCAN", "program": "dft", "known_error": "Those of linear gold(I) were 11 to 38% too small, and those of square-planar gold(III) up to 1.9 mm/s off, most of all where the measured one is near zero."}, "notes": ["Spin–orbit coupling is left out, which can move the gradients at and beside Au. In our tests it moved some heavy elements' by next to nothing, and Bi's in Bi₂Se₃ by over half.", "The line was fitted to shifts from −1.47 to +2.45 mm/s, so one outside that range may be further off."], "caution": "Some of these results are doubtful; see the notes after them.", "values": {"sites": {"Au1": {"isomer_shift_mm_per_s": null, "quadrupole_splitting_mm_per_s": -1.08, "Vzz_1e21_V_per_m2": -9.67, "asymmetry": 0.55, "Vzz_axis": "at right angles to c (towards a neighbouring Al)"}, "Au2": {"isomer_shift_mm_per_s": null, "quadrupole_splitting_mm_per_s": 0.91, "Vzz_1e21_V_per_m2": 8.14, "asymmetry": 0.6, "Vzz_axis": "at right angles to c"}, "Au3": {"isomer_shift_mm_per_s": null, "quadrupole_splitting_mm_per_s": -1.16, "Vzz_1e21_V_per_m2": -10.9, "asymmetry": 0.23, "Vzz_axis": "along c"}}}, "structure": {"cell": {"a": 11.701, "c": 4.181}, "sites": [["Ca", "1a", 0, 0, 0], ["Ca", "3k", 0.4616, 0.5384, 0.5], ["Au", "3j", 0.2106, 0.7894, 0], ["Au", "3j", 0.5794, 0.4206, 0], ["Au", "3k", 0.8777, 0.1223, 0.5], ["Al", "1c", "1/3", "2/3", 0], ["Al", "3k", 0.1347, 0.8653, 0.5], ["Al", "3k", 0.7498, 0.2502, 0.5], ["Al", "6l", 0.3215, 0.0413, 0]], "relaxed_in": "r²SCAN", "starting_structure": "a guess, made by putting other elements into another crystal's structure, and relaxing or resizing it with learned potentials"}, "ground_state": {"method": "r²SCAN", "program": "dft", "energy_above_hull_meV_per_atom": 0, "magnetic_order": "none"}, "notes_on_the_results": {"notes": ["The parameters are for atoms at rest. Velocities are for the γ ray of 77.3 keV. The splitting has the sign of eQVzz, for the ground level's tabulated quadrupole moment Q of +547 mb (Stone, IAEA, INDC(NDS)-0833, 2021). A site's number counts its element's sites in the structure's order.", "At Au1 the isomer shift comes out as +5.79 mm/s.", "At Au1, a coarser mesh of k-points changes the quadrupole splitting by 0.08 mm/s.", "At Au2 the isomer shift comes out as +4.90 mm/s.", "At Au2, a coarser mesh of k-points changes the quadrupole splitting by 0.10 mm/s.", "At Au3 the isomer shift comes out as +5.57 mm/s.", "At Au3, a coarser mesh of k-points changes the quadrupole splitting by 0.10 mm/s.", "By Löwdin's projections in the DFT code, Au1's d orbitals hold 9.55 electrons, and dxy + dx²−y² − (dxz + dyz)/2 − dz² is +0.02, with z along the axis of Vzz; Au2's d orbitals hold 9.58 electrons, and dxy + dx²−y² − (dxz + dyz)/2 − dz² is −0.06, with z along the axis of Vzz; Au3's d orbitals hold 9.53 electrons, and dxy + dx²−y² − (dxz + dyz)/2 − dz² is +0.01, with z along the axis of Vzz. These counts move charge from anions to cations, so they compare only between sites with like neighbours, and to about 0.03 electron. A positive imbalance makes Vzz more positive, but uneven p orbitals, which aren't counted, often outweigh it.", "The isomer shift is against a source in Pt, from the density at the nucleus by a straight line that is fitted to the measured shifts of 12 sites. It misses those by nearly a fifth of their range, so the shift isn't given as a value."]}, "run_times": {"this_property": ["r²SCAN single point with electric field gradients (26 atoms, 300 k-points): 3.1 min on 4 vCPUs (Intel Xeon).", "r²SCAN single point with electric field gradients on a coarser k-mesh as a check (26 atoms, 160 k-points): 57 s on 4 vCPUs (Intel Xeon).", "r²SCAN single point (26 atoms, 300 k-points): 18 s on 16 vCPUs (AMD EPYC).", "Together these used 21 vCPU-minutes."]}}